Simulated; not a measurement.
{"formula": "La3Y2Au3", "space_group": "Immm", "property": "Bader charges", "method": {"name": "r²SCAN, with Bader's analysis of an all-electron density by linearised augmented plane waves (LAPW), on the structure that was relaxed by PAW", "program": "The DFT code, after a first analysis in the DFT code", "known_error": "LAPW is used since a first analysis by PAW showed a very flat density between the atoms. There a small change of the density can create, remove or multiply the electrons outside the atoms, and the DFT code warns that even a small error or strain can change an atom's charge by over 1 e. We give no figure for LAPW's own error, and these values are for one functional, one volume and one k-mesh, and for its default basis. A larger basis can still change or remove a faint maximum."}, "notes": ["Sites are numbered by element in the order of the structure's list, and are given only where an element's atoms differ by 0.05 e or more.", "A Bader charge is not an oxidation state: in a salt it's usually smaller, and in an alloy it also counts how the atoms share the space.", "Our own script averages the atoms' charges, and gives any maximum of the density on a bond between two like atoms of a non-metal or metalloid to those atoms.", "Electrons between the atoms, as in an electride, count as an atom's unless the density has a maximum there.", "The values leave out spin–orbit coupling."], "structure": {"cell": {"a": 3.76, "b": 5.402, "c": 22.314}, "sites": [["La", "2a", 0, 0, 0], ["La", "4j", 0.5, 0, 0.3834], ["Y", "4i", 0, 0, 0.2278], ["Au", "2c", 0.5, 0.5, 0], ["Au", "4j", 0.5, 0, 0.1252]], "relaxed_in": "r²SCAN", "starting_structure": "a calculated one from the Alexandria database"}, "values": {"mean_charges_e": {"La": 1.34, "Y": 0.7, "Au": -1.77}, "charges_of_unlike_sites_e": {"La1": 1.47, "La2": 1.28, "Au1": -1.49, "Au2": -1.91}, "mean_basin_volumes_Å3": {"La": 24.6, "Y": 25.6, "Au": 33.6}, "electrons_outside_the_atoms_per_formula_unit": 0.1}, "ground_state": {"method": "r²SCAN", "program": "dft", "energy_above_hull_meV_per_atom": 92, "magnetic_order": "none"}, "notes_on_the_results": {"notes": ["The density has maxima away from the nuclei, whose 0.10 electrons per formula unit belong to no atom.", "Those maxima are faint: on the way to a nearby nucleus the density falls by at most 0.081%. The charges of a formula unit's atoms add up to the electrons outside the atoms, and so depend on them too.", "No other run in this record confirms LAPW's figures."]}, "run_times": {"this_property": ["r²SCAN single point with Bader charges (8 atoms, 405 k-points): 39 s on 4 vCPUs (AMD EPYC).", "r²SCAN all-electron LAPW single point with Bader charges (8 atoms, 405 k-points): 3.4 min on 4 vCPUs (Intel Xeon).", "Together these used 16 vCPU-minutes."]}}